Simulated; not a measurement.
{"formula": "Zr2N2S", "space_group": "P-3m1", "property": "dielectric response", "method": {"name": "r²SCAN perturbation theory, at 0 K", "program": "dft"}, "notes": ["In our tests on crystals that have gaps under 1.5 eV and no Pb or Bi, the electronic permittivity was up to 40% off.", "The indices and the reflectance, at normal incidence, hold well below the gap and above the vibrations, and the polarisability is by Clausius and Mossotti's relation. A single permittivity is a mean over directions, and the single index and the reflectance follow from the mean electronic permittivity. The principal indices are listed lowest first, and the birefringence is their spread.", "Tensors have x along a and y in the plane of a and b, and a Born tensor is that of the atom at its site's listed position, with a row for each direction of the field.", "The listed frequencies are harmonic, at Γ and transverse, with each degenerate set given once. Stability away from Γ wasn't calculated.", "The remaining notes are on the crystal's structure and ground state.", "A real form can lie above another if it is made at high pressure or temperature. DFT can also misrank two forms, as r²SCAN puts rutile above anatase, and hcp Co above bcc."], "caution": "Some of these results are doubtful; see the notes after them.", "values": {"static_permittivity": 24.0, "electronic_permittivity": 8.57, "ionic_permittivity": 15.4, "refractive_index": 2.93, "principal_refractive_indices": [2.906, 2.938, 2.938], "birefringence": 0.031, "reflectance_below_the_gap": 0.241, "electronic_polarisability_Å3_per_formula_unit": 12.5, "static_permittivity_tensor": [[24.0, 0, 0], [0, 24.0, 0], [0, 0, 24.1]], "electronic_permittivity_tensor": [[8.63, 0, 0], [0, 8.63, 0], [0, 0, 8.45]], "born_charges_e": [{"site": "Zr", "mean": 5.15, "tensor": [[5.3, 0, 0], [0, 5.3, 0], [0, 0, 4.85]]}, {"site": "N", "mean": -3.78, "tensor": [[-4.09, 0, 0], [0, -4.09, 0], [0, 0, -3.16]]}, {"site": "S", "mean": -2.73, "tensor": [[-2.42, 0, 0], [0, -2.42, 0], [0, 0, -3.37]]}], "infrared_active_frequencies_cm-1": [183, 243, 491, 547], "permittivity_that_each_adds": [5.0, 4.33, 5.24, 0.87], "other_optical_frequencies_cm-1": [163, 276, 580, 587], "highest_polar_longitudinal_frequency_cm-1": 690}, "structure": {"cell": {"a": 3.618, "c": 6.439}, "sites": [["Zr", "2d", "1/3", "2/3", 0.296], ["N", "2d", "1/3", "2/3", 0.6342], ["S", "1a", 0, 0, 0]], "relaxed_in": "r²SCAN", "starting_structure": "a measured one from the Crystallography Open Database"}, "ground_state": {"method": "r²SCAN", "program": "dft", "energy_above_hull_meV_per_atom": 11, "magnetic_order": "none"}, "notes_on_the_results": {"notes": ["The k-mesh may be coarse for the vibrations. It wasn't refined further, since a small error in their forces would change the static permittivity by under 4%.", "Of the 15.4 that the ions add to the mean permittivity, 5.24 comes from the vibration at 491 cm⁻¹ (kinetic energy 88% N and 11% Zr), 5.00 from that at 183 cm⁻¹ (86% S and 14% Zr) and 4.33 from that at 243 cm⁻¹ (77% S and 20% Zr). The polar vibrations' mean frequency, weighted by what each adds and taken over inverse squares, is 250 cm⁻¹.", "The lowest optical vibration's kinetic energy is 97% Zr, and the highest one's 97% N.", "The structure's symmetry forbids piezoelectricity.", "The remaining notes are on the crystal's structure and ground state.", "The crystal lies 11 meV per atom above another structure of this formula, a measured one (COD 4124514) in space group P6_3/mmc.", "At its size, the gap in r²SCAN is typically 20 to 40% too narrow, by our tests, and can be under half the real one."], "on_the_method": {"known_error": "In our tests against measurements, in r²SCAN, electronic permittivities over 5, in transition metals' compounds, were typically 16% too high (12 crystals), and static ones from 20 to 40 were 16% off (20, mostly measured at room temperature)."}}, "run_times": {"this_property": ["r²SCAN DFPT Γ-point phonons, permittivity and Born charges with their ground state (5 atoms, 243 k-points, further k-points of its own for the field's response): 32 s on 4 vCPUs (AMD EPYC)."]}}